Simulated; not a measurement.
{"formula": "KIrIn3", "space_group": "Pm-3m", "property": "Bader charges", "method": {"name": "r²SCAN, with Bader's analysis of the density", "program": "our DFT code", "known_error": "In our tests on over 100 crystals, our DFT code's and VASP's mean charges of an element differed by 0.01 e in the median, and by about 0.3 e at most, in perchlorates, where our DFT code's match a calculation with all the electrons."}, "notes": ["A Bader charge is not an oxidation state: in a salt it's usually smaller, and in an alloy it also counts how the atoms share the space.", "Our own script averages the atoms' charges, and gives any maximum of the density on a bond between two like atoms of a non-metal or metalloid to those atoms.", "Electrons between the atoms, as in an electride, count as an atom's unless the density has a maximum there.", "The values leave out spin–orbit coupling."], "values": {"mean_charges_e": {"K": 0.72, "Ir": -1.42, "In": 0.23}, "mean_basin_volumes_Å3": {"K": 22.1, "Ir": 27.6, "In": 30.4}}, "structure": {"cell": {"a": 5.206}, "sites": [["K", "1a", 0, 0, 0], ["Ir", "1b", 0.5, 0.5, 0.5], ["In", "3c", 0, 0.5, 0.5]], "relaxed_in": "r²SCAN", "starting_structure": "a calculated one from the Open Quantum Materials Database"}, "ground_state": {"method": "r²SCAN", "program": "our DFT code", "energy_above_hull_meV_per_atom": 0, "magnetic_order": "none"}, "run_times": {"this_property": ["Our DFT code, r²SCAN single point with Bader charges (5 atoms, 686 k-points): 17 s on 4 vCPUs (Intel Xeon)."]}}